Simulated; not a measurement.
{"formula": "Ba3Al2SnGe", "space_group": "Imm2", "property": "relaxed structure and formation energy", "method": {"name": "r²SCAN", "program": "dft", "known_error": "On alloys and other crystals with few anions or none in our tests, it missed measured formation enthalpies by 0.05 eV per atom and volumes by 1.5% on average. Its competing phases and elements may have used any of our builds. Put on one zero, their energies agreed within 0.13 meV per atom in nine of ten, but about one magnetic run in fifty ended in another state."}, "notes": ["A learned potential took the relaxation's first steps, and DFT finished it. No distortion of lower symmetry was looked for, except any that an order of spins or orbitals brings, so the crystal may be unstable against one.", "The values with spin–orbit coupling rest on a further run, with no atom moved. All the others leave it out.", "The hull is built from a list of measured and predicted phases of these elements, in the same method. Most of those were relaxed by a learned potential and then loosely by DFT, which in a few left the potential's cell as it was.", "The states at the Fermi level are averaged over about 0.1 eV.", "A label such as Ba1 counts that element's sites, in the structure's order.", "The formation energy is relative to bcc Ba, fcc Al, grey Sn and diamond Ge.", "Our list of phases has no other structure of this formula, so none was compared.", "r²SCAN puts grey tin, the reference for Sn, about 0.1 eV per atom too far below white tin, the metal (against the real difference in Mehl et al., arXiv:2010.07168). So a metal's formation energy can be about 0.1 eV too high for each Sn atom, as our fit to measured intermetallics also finds, with a wide scatter. That changes its energy above the hull only where elemental Sn is a competing phase."], "values": {"formation_energy_eV_per_atom": -0.604, "energy_above_hull_meV_per_atom": 10, "cohesive_energy_eV_per_atom": 3.52, "band_gap_eV": 0.0, "states_at_fermi_level_per_eV_per_atom": 0.36, "unenhanced_sommerfeld_coefficient_mJ_per_K2_per_mol_of_atoms": 0.85, "density_g_per_cm3": 4.57, "volume_Å3_per_atom": 34.12, "magnetic_order": "none", "formation_energy_with_spin_orbit_eV_per_atom": -0.605, "band_gap_with_spin_orbit_eV": 0.0, "states_at_fermi_level_with_spin_orbit_per_eV_per_atom": 0.36, "dimensions_of_bonding": 3, "is_polar": true, "nearest_neighbours_Å": {"Al–Al": 2.57, "Al–Ge": 2.64, "Al–Sn": 2.73, "Ba–Al": 3.5, "Ba–Sn": 3.59}, "neighbours": {"Ba1": "2 Al at 3.50 Å, 4 Ge at 3.57 Å, 1 Sn at 3.75 Å and 8 Ba (2 at 4.26, 4 at 4.39 and 2 at 4.48 Å)", "Ba2": "4 Sn at 3.59 Å, 1 Ge at 3.66 Å, 2 Al at 3.67 Å and 8 Ba (4 at 4.39, 2 at 4.45 and 2 at 4.48 Å)", "Ba3": "8 Al (4 at 3.67 and 4 at 3.68 Å), 2 Ge at 3.75 Å, 2 Sn at 3.84 Å and 6 Ba (2 at 4.26, 2 at 4.45 and 2 at 4.48 Å)", "Al1": "1 Al at 2.57 Å, 2 Ge at 2.64 Å and 6 Ba (2 at 3.50 and 4 at 3.68 Å)", "Al2": "1 Al at 2.57 Å, 2 Sn at 2.73 Å and 6 Ba at 3.67 Å", "Sn": "2 Al at 2.73 Å (111° apart) and 7 Ba (4 at 3.59, 1 at 3.75 and 2 at 3.84 Å)", "Ge": "2 Al at 2.64 Å (116° apart) and 7 Ba (4 at 3.57, 1 at 3.66 and 2 at 3.75 Å)"}, "lowest_mixture_of_other_formulas": [{"formula": "Ba3Al2Ge2", "space_group": "Immm", "share_of_atoms": 0.5, "formation_energy_eV_per_atom": -0.586, "structure_is_from": "the Materials Project"}, {"formula": "Ba3Al2Sn2", "space_group": "Immm", "share_of_atoms": 0.5, "formation_energy_eV_per_atom": -0.641, "structure_is_from": "the Materials Project"}], "energy_above_that_mixture_meV_per_atom": 10}, "structure": {"cell": {"a": 4.483, "b": 5.226, "c": 20.392}, "sites": [["Ba", "2a", 0, 0, 0], ["Ba", "2a", 0, 0, 0.3664], ["Ba", "2b", 0, 0.5, 0.6778], ["Al", "2b", 0, 0.5, 0.1142], ["Al", "2b", 0, 0.5, 0.24], ["Sn", "2a", 0, 0, 0.8161], ["Ge", "2a", 0, 0, 0.5459]], "relaxed_in": "r²SCAN", "before_relaxation": {"source": "a calculated one from the Open Quantum Materials Database", "space_group": "Imm2", "cell": {"a": 4.506, "b": 5.214, "c": 20.532}, "sites": [["Ba", "2a", 0, 0, 0], ["Ba", "2a", 0, 0, 0.3665], ["Ba", "2b", 0, 0.5, 0.6787], ["Al", "2b", 0, 0.5, 0.1148], ["Al", "2b", 0, 0.5, 0.2405], ["Sn", "2a", 0, 0, 0.8171], ["Ge", "2a", 0, 0, 0.5462]]}}, "notes_on_the_results": {"notes": ["No lower state came from starting with parallel or opposed spins."]}, "run_times": {"relaxation_and_ground_state": ["The learned potential PET-MAD, first guess at the structure, which DFT may not use (7 atoms): 11 s on 4 vCPUs (AMD EPYC).", "r²SCAN single point, 8 runs (7 atoms): from 12 s (128 k-points, light settings) to 31 s (128 k-points, spin-polarised, light settings) on 4 vCPUs (AMD EPYC), summing to 2.9 min.", "r²SCAN single point, 4 runs (14 atoms, spin-polarised, light settings): from 14 s (64 k-points) to 22 s (120 k-points) on 16 vCPUs (AMD EPYC), summing to 68 s.", "r²SCAN relaxation (7 atoms, 160 k-points, 5 steps): 12 s on 16 vCPUs (AMD EPYC).", "r²SCAN single point with band energies (7 atoms, 240 k-points, bands at 220 k-points): 12 s on 16 vCPUs (AMD EPYC).", "r²SCAN single point with density of states (7 atoms, 144 k-points, 1,152-point k-mesh for the density of states): 13 s on 16 vCPUs (AMD EPYC).", "r²SCAN+SOC single point with density of states (7 atoms, 144 k-points, 1,152-point k-mesh for the density of states): 34 s on 16 vCPUs (AMD EPYC).", "Together these used 49 vCPU-minutes."]}}